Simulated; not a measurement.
{"material": "amorphous SiO₂/largely crystalline HfO₂ with an oxide layer of 50% Lu and 50% Nb, at 3.6×10¹⁴ cations/cm²", "family": "thinner and thicker dipole layers between amorphous silica and largely crystalline hafnia", "design": {"dopant": "Lu", "codopant": "Nb", "share": 50, "cations": 4}, "added_cations_1e14_per_cm2": {"Lu": 1.81, "Nb": 1.81}, "method": "Learned potentials made this structure. NEP89 quenched the two films, and PET-MAD relaxed them, and then, with every mass set to 25 u, melted the middle of the stack at 5000 K, held it at 3200 K for 4.5 ps, cooled it to 1400 K in 9 ps and then to 100 K, and relaxed it. r²SCAN at 500 eV (PAW, Γ point, dipole correction) then relaxed it for up to 12 steps, towards 0.12 eV/Å. Atoms tagged 0 stayed where the potentials put them, and those tagged 2 moved as one body. The undoped stacks' and crystalline oxides' values were calculated beforehand in the DFT code, with the same PAW files. A threshold shift is the vacuum step of a blank, which is the same stack with a layer of HfO₂, less this stack's. The blank's layer has as many cations as this one. What HSE06 adds to the blank is taken from a blank with eight. No cell was tested for whether bonds still join the silica to the hafnia.", "check_against_measurements": "At this dose the method failed its check. With La, Al and Y, mean shifts from the blank were 0.165 V off, where predicting no shift gives 0.166, though the three came out in the measured order. From the stack with no layer, which wasn't the check's zero, they were 0.05 V off. The measured values were interpolated or scaled from other doses, and the other elements and quantities are unchecked at this one. No measured shift was compared for Lu. No measured shift was compared for Nb.", "limits": "There is no silicon channel, gate metal or fixed charge, and the layer was put at the interface by hand. The potentials have no explicit long-range electrostatics. PET-MAD's energies favour large dipoles more than r²SCAN's do, so it probably exaggerates differences between layers. The slab's free faces can set its gap. The melt's height is fixed by an assumed volume for each oxide, which the added thickness mostly repeats.", "note": "This is one small glass. Its step scatters from glass to glass by 0.6 to 1.2 V, depending on the layer, so only the mean of many is a prediction. A state's shares are as the DFT code divides it among the atoms, and another division would give other shares.", "zero_of_the_shifts": "The blank only adds HfO₂ to HfO₂, which should shift nothing, yet its vacuum step lies 0.21 ± 0.05 V from that of the stack with no layer, for an unknown cause. So the zero of these shifts is unsure by about that much, and those from the blank were mostly more negative than the measured ones. This layer's mean shift is negative from the blank and positive from the stack with no layer, so the calculation doesn't show which way it moves a threshold.", "threshold_shift_of_all_cells_V": {"mean": -0.045, "standard_error": 0.076, "cells": 127, "mean_from_the_stack_with_no_layer": 0.175}, "r2SCAN": {"vacuum_step_hafnia_less_silica_eV": -0.771, "slab_gap_eV": 4.037, "highest_filled_state_shares": {"O": 0.91, "Si": 0.0, "Hf": 0.04, "Lu": 0.05, "Nb": 0.0}, "lowest_empty_state_shares": {"O": 0.34, "Si": 0.01, "Hf": 0.11, "Lu": 0.0, "Nb": 0.54}, "threshold_shift_V": -0.617, "largest_force_left_eV_per_angstrom": 0.081, "dopants": {"Lu": {"effective_coordination_number": 4.99, "oxygen_bond_angstrom": 2.2, "share_of_its_oxygens_on_Si": 0.09, "share_of_its_oxygens_on_Hf": 0.91}, "Nb": {"effective_coordination_number": 4.25, "oxygen_bond_angstrom": 1.871, "share_of_its_oxygens_on_Si": 0.38, "share_of_its_oxygens_on_Hf": 0.38}}, "Si_O_Si_bridges": 45, "oxygens_on_one_Si": 6, "O_O_bonds": 0}, "structure_from_the_learned_potentials": {"cell_angstrom": [10.5, 10.5, 28.0], "elements": "O O Si O Si O O O O O Si Si O O O O O O O Si O O Si O O O O O Si O O O O Si O Si O Si O O Si O O O Si O O O Si O Si Si Si Si Si O O O O O O O O O Si Si Si Si O Si O Si O O O Hf O O O O O O O Hf Hf O O O O O Hf Hf O O O O O O Hf Hf O O Hf O Hf O O Hf Hf O Hf Hf O O Hf O Hf O O Hf O O O O O O Hf O Hf O O Hf O O O Hf O Hf Hf O O Hf Hf O O Lu Nb O O O O O O O Lu Nb", "tags": "111011001000011111000100110010101011101010011011010000000011000001111111212212121112222111212211112111111221122112221222212122221122111211222112111111111111", "positions_angstrom": [[2.221, 3.455, 11.919], [10.235, 4.686, 9.563], [2.074, 0.598, 9.537], [2.556, 7.418, 8.743], [3.208, 2.567, 12.856], [5.616, 0.545, 17.224], [2.048, 0.667, 7.916], [3.734, 3.728, 5.983], [1.648, 9.562, 9.859], [0.396, 8.59, 7.699], [4.088, 7.032, 8.393], [5.14, 9.681, 6.864], [4.251, 5.845, 7.306], [4.606, 2.403, 12.049], [5.603, 5.51, 17.162], [8.231, 4.047, 12.678], [0.15, 7.359, 9.924], [0.831, 5.64, 11.72], [7.866, 5.01, 7.594], [4.957, 4.532, 6.667], [5.914, 10.472, 8.066], [8.236, 10.488, 9.291], [1.022, 4.642, 8.557], [4.654, 8.32, 7.603], [5.145, 10.374, 11.951], [6.411, 8.871, 10.215], [7.579, 8.41, 7.894], [7.849, 2.363, 8.333], [9.316, 3.403, 13.763], [9.134, 9.117, 5.822], [10.265, 2.398, 12.8], [1.551, 3.405, 7.645], [7.268, 4.166, 10.018], [1.189, 8.236, 9.047], [7.275, 8.97, 12.733], [10.186, 5.976, 10.6], [4.992, 7.787, 12.089], [7.139, 3.821, 8.413], [3.516, 5.688, 11.804], [9.204, 5.132, 5.451], [2.211, 4.915, 11.252], [6.347, 9.361, 5.789], [3.873, 10.435, 6.191], [2.255, 4.875, 9.618], [5.979, 9.015, 11.765], [7.524, 7.031, 5.708], [6.142, 5.474, 11.884], [0.986, 1.632, 10.211], [2.306, 0.413, 6.333], [3.59, 0.945, 10.069], [7.704, 5.474, 6.045], [7.001, 9.549, 8.889], [0.225, 5.644, 5.838], [2.143, 3.384, 6.103], [7.676, 8.526, 6.269], [5.615, 3.677, 7.884], [6.231, 4.824, 5.639], [2.024, 1.841, 5.599], [4.892, 6.571, 9.723], [8.925, 1.89, 10.778], [0.423, 7.21, 5.382], [0.58, 5.734, 7.432], [1.295, 9.807, 5.667], [1.266, 4.502, 5.274], [0.193, 8.676, 6.107], [4.901, 6.368, 11.333], [7.596, 4.89, 11.441], [7.819, 1.489, 9.696], [8.684, 6.081, 11.16], [10.354, 1.492, 11.405], [6.302, 1.509, 10.297], [4.896, 1.176, 11.025], [9.074, 6.945, 20.891], [2.545, 1.146, 13.197], [7.324, 9.698, 22.665], [5.577, 8.409, 22.285], [7.286, 0.315, 19.156], [2.078, 4.425, 20.702], [7.538, 8.45, 18.2], [3.828, 2.015, 22.724], [8.964, 5.904, 17.058], [4.052, 3.11, 18.793], [5.465, 8.116, 16.831], [9.08, 3.167, 22.29], [0.326, 0.581, 21.191], [5.582, 4.417, 20.705], [0.33, 2.015, 22.718], [2.231, 0.385, 17.159], [0.389, 0.391, 19.036], [10.479, 4.361, 14.426], [9.075, 8.41, 22.284], [8.985, 9.79, 18.617], [3.821, 9.7, 22.659], [7.325, 7.258, 22.712], [7.603, 3.148, 18.022], [8.67, 8.161, 15.619], [3.521, 5.685, 18.862], [0.07, 8.531, 18.204], [7.326, 5.826, 21.185], [7.303, 1.783, 16.416], [9.073, 0.741, 17.08], [3.895, 8.39, 18.795], [5.69, 9.484, 18.514], [0.096, 3.156, 18.309], [2.086, 9.368, 18.524], [3.823, 7.26, 22.711], [3.826, 4.455, 22.657], [1.949, 4.394, 18.56], [0.497, 1.523, 17.251], [0.321, 9.701, 22.656], [3.824, 5.828, 21.185], [7.192, 6.891, 16.635], [7.304, 5.499, 19.116], [7.33, 2.013, 22.726], [3.826, 0.581, 21.197], [0.328, 4.456, 22.653], [3.87, 6.932, 17.256], [5.58, 9.668, 20.707], [2.076, 6.948, 20.887], [5.58, 3.164, 22.292], [2.079, 1.696, 20.903], [3.455, 3.432, 14.209], [5.576, 6.942, 20.895], [9.366, 0.115, 14.189], [2.073, 9.671, 20.701], [9.078, 4.42, 20.702], [2.079, 3.167, 22.287], [5.579, 1.692, 20.91], [3.926, 1.614, 17.507], [0.217, 0.06, 12.062], [9.076, 1.696, 20.906], [7.327, 0.579, 21.198], [0.345, 5.587, 19.141], [8.345, 2.758, 14.952], [6.67, 6.165, 14.923], [2.075, 8.412, 22.281], [3.841, 0.371, 19.092], [5.834, 4.1, 18.534], [0.325, 5.83, 21.18], [7.33, 4.454, 22.66], [9.07, 9.671, 20.705], [9.102, 4.597, 18.563], [1.792, 4.138, 15.331], [0.326, 7.26, 22.707], [2.293, 2.993, 16.964], [5.224, 4.674, 15.105], [0.867, 0.383, 13.898], [3.406, 5.579, 15.624], [0.78, 1.832, 15.255], [5.509, 2.942, 16.469], [1.233, 5.338, 16.826], [6.889, 0.181, 15.147], [1.149, 9.343, 14.679], [2.192, 7.959, 16.979], [0.175, 7.263, 16.554], [8.022, 9.488, 14.412]]}, "structure_after_r2SCAN": {"cell_angstrom": [10.5, 10.5, 28.0], "elements": "O O Si O Si O O O O O Si Si O O O O O O O Si O O Si O O O O O Si O O O O Si O Si O Si O O Si O O O Si O O O Si O Si Si Si Si Si O O O O O O O O O Si Si Si Si O Si O Si O O O Hf O O O O O O O Hf Hf O O O O O Hf Hf O O O O O O Hf Hf O O Hf O Hf O O Hf Hf O Hf Hf O O Hf O Hf O O Hf O O O O O O Hf O Hf O O Hf O O O Hf O Hf Hf O O Hf Hf O O Lu Nb O O O O O O O Lu Nb", "tags": "111011001000011111000100110010101011101010011011010000000011000001111111212212121112222111212211112111111221122112221222212122221122111211222112111111111111", "positions_angstrom": [[2.182, 3.404, 11.888], [10.229, 4.684, 9.556], [2.031, 0.625, 9.529], [2.556, 7.418, 8.743], [3.147, 2.588, 12.929], [5.446, 0.915, 17.005], [2.048, 0.667, 7.916], [3.734, 3.728, 5.983], [1.641, 9.576, 9.848], [0.396, 8.59, 7.699], [4.088, 7.032, 8.393], [5.14, 9.681, 6.864], [4.251, 5.845, 7.306], [4.545, 2.378, 12.114], [5.413, 5.886, 16.976], [8.256, 4.138, 12.624], [0.164, 7.361, 9.926], [0.816, 5.625, 11.705], [7.866, 5.01, 7.594], [4.957, 4.532, 6.667], [5.914, 10.472, 8.066], [8.205, 10.5, 9.33], [1.022, 4.642, 8.557], [4.654, 8.32, 7.603], [5.003, 10.354, 11.871], [6.366, 8.855, 10.188], [7.579, 8.41, 7.894], [7.849, 2.363, 8.333], [9.348, 3.518, 13.716], [9.134, 9.117, 5.822], [10.258, 2.499, 12.731], [1.551, 3.405, 7.645], [7.23, 4.202, 10.007], [1.189, 8.236, 9.047], [7.091, 8.988, 12.743], [10.175, 5.982, 10.585], [4.859, 7.785, 12.028], [7.139, 3.821, 8.413], [3.499, 5.625, 11.794], [9.204, 5.132, 5.451], [2.185, 4.868, 11.241], [6.347, 9.361, 5.789], [3.873, 10.435, 6.191], [2.252, 4.867, 9.611], [5.858, 9.011, 11.718], [7.524, 7.031, 5.708], [6.124, 5.512, 11.9], [0.922, 1.683, 10.122], [2.306, 0.413, 6.333], [3.526, 1.029, 10.057], [7.704, 5.474, 6.045], [7.001, 9.549, 8.889], [0.225, 5.644, 5.838], [2.143, 3.384, 6.103], [7.676, 8.526, 6.269], [5.615, 3.677, 7.884], [6.231, 4.824, 5.639], [2.024, 1.841, 5.599], [4.887, 6.53, 9.706], [8.869, 1.936, 10.778], [0.423, 7.21, 5.382], [0.58, 5.734, 7.432], [1.295, 9.807, 5.667], [1.266, 4.502, 5.274], [0.193, 8.676, 6.107], [4.854, 6.35, 11.313], [7.584, 4.951, 11.408], [7.768, 1.505, 9.712], [8.658, 6.143, 11.089], [10.328, 1.581, 11.358], [6.245, 1.54, 10.304], [4.825, 1.212, 11.025], [8.938, 7.382, 20.672], [2.468, 1.195, 13.362], [7.188, 10.134, 22.446], [5.441, 8.845, 22.066], [7.153, 0.763, 18.912], [1.942, 4.862, 20.482], [7.356, 8.799, 18.223], [3.692, 2.452, 22.505], [8.968, 6.307, 16.866], [3.85, 3.54, 18.544], [5.381, 8.494, 16.686], [8.944, 3.603, 22.07], [0.19, 1.018, 20.972], [5.446, 4.853, 20.486], [0.194, 2.452, 22.499], [2.102, 0.807, 16.962], [0.25, 0.82, 18.841], [10.532, 4.493, 14.319], [8.939, 8.846, 22.064], [8.837, 10.128, 18.421], [3.685, 10.136, 22.44], [7.189, 7.694, 22.493], [7.477, 3.565, 17.88], [8.44, 8.677, 15.743], [3.405, 6.113, 18.679], [-0.012, 8.964, 18.028], [7.19, 6.263, 20.966], [7.172, 2.097, 16.342], [8.913, 1.08, 16.938], [3.779, 8.79, 18.624], [5.54, 9.886, 18.335], [-0.023, 3.605, 18.041], [1.99, 9.806, 18.336], [3.687, 7.696, 22.492], [3.69, 4.891, 22.438], [1.835, 4.813, 18.346], [0.327, 1.894, 17.082], [0.186, 10.137, 22.437], [3.688, 6.265, 20.966], [7.115, 7.212, 16.692], [7.165, 5.975, 18.818], [7.194, 2.45, 22.507], [3.691, 1.018, 20.978], [0.192, 4.892, 22.434], [3.746, 7.353, 17.064], [5.444, 10.104, 20.488], [1.941, 7.384, 20.668], [5.444, 3.6, 22.073], [1.943, 2.132, 20.684], [3.42, 3.61, 14.166], [5.44, 7.378, 20.676], [9.164, 0.233, 13.864], [1.938, 10.108, 20.482], [8.942, 4.857, 20.483], [1.943, 3.604, 22.068], [5.443, 2.129, 20.691], [3.779, 2.033, 17.253], [0.239, 0.143, 11.973], [8.941, 2.132, 20.686], [7.192, 1.015, 20.979], [0.237, 5.988, 18.931], [8.342, 3.013, 14.921], [6.742, 6.517, 14.904], [1.939, 8.848, 22.062], [3.704, 0.802, 18.871], [5.684, 4.488, 18.336], [0.189, 6.267, 20.96], [7.195, 4.89, 22.441], [8.934, 10.107, 20.486], [9.001, 5.001, 18.357], [1.874, 4.691, 15.127], [0.19, 7.696, 22.488], [2.117, 3.398, 16.654], [5.265, 5.071, 14.912], [0.706, 0.364, 13.854], [3.432, 6.073, 15.23], [0.411, 1.717, 15.118], [5.411, 3.345, 16.338], [1.339, 5.878, 16.639], [6.729, 0.643, 14.91], [0.747, 9.247, 14.642], [2.132, 8.455, 16.779], [0.119, 7.781, 16.305], [7.766, 9.774, 14.348]]}, "run_times": ["melt and quench of 2 cells with the learned potential PET-MAD, 64 runs (156 atoms): 2,317 to 8,830 s each on 4 vCPUs (AMD EPYC, Intel Xeon).", "r²SCAN relaxation, 128 runs (156 atoms): 82 to 700 s each on 16 vCPUs (AMD EPYC, Intel Xeon).", "HSE06 single point, 4 runs (156 atoms): 394 to 645 s each on 16 vCPUs (AMD EPYC, Intel Xeon)."]}